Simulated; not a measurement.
{"title": "A matched pair for the selective deposition of Mo: MoCl₅, with SiMe₂(NMe₂)₂ as the inhibitor, on Pt(111) and on SiO₂", "precursor": "MoCl₅ [molybdenum pentachloride]", "inhibitor": "SiMe₂(NMe₂)₂ [bis(dimethylamino)dimethylsilane]", "co-reactant": "H₂ [hydrogen]", "series": ["Selective deposition: MoCl₅ [molybdenum pentachloride], after SiMe₂(NMe₂)₂ [bis(dimethylamino)dimethylsilane], on two surfaces. The first is each member in turn, and the second is amorphous SiO₂ with 4.1 OH per nm²", "Selective deposition: MoCl₅ [molybdenum pentachloride], after each inhibitor, on two surfaces. The first is bare Pt(111), and the second is amorphous SiO₂ with 4.1 OH per nm²"], "method": "Plane-wave PAW DFT, on periodic slabs. Learned potentials quenched any glass and proposed the poses and paths, and r²SCAN+rVV10 refined the lowest, so it gives the structures, bond lengths and charges. The other functionals' energies are single points on those structures, with hybrids only where the slab has a gap. A lower pose or path may exist, and only a few sorts of first reaction were searched. On a layer those were up to three sorts at what is left of the surface, and one attack on the inhibitor.", "known_errors": "Such calculations failed our test of whether they predict a measured selectivity. A kinetic rule, which we fixed beforehand, turned their energies into a call of growth on one surface, on the other, or with no selectivity. It was right for 22 of 50 published cases (44%), where always saying “no selectivity” is right for 25. Of the 25 selective cases it got 6 and had 3 backwards, and it called 9 of the other 25 selective. Where all the functionals agreed it was right for 19 of 38. On 24 further cases it got 11, as does that same guess. This tests the slabs, the energies and that rule together, and says nothing of any one energy's accuracy. The simpler comparisons of rates that are given here weren't tested themselves, and neither they nor the methods' agreement should be read as a forecast of whether or where a film grows. Each surface is one small, ideal patch, which is taken to stay as it is. A rate is that of the most reactive site that was found, however scarce, so a face with few such sites can seem as reactive as one with many. Steps, grain boundaries, dirt, later reactions, the precursor's decomposition in the gas and the growth of nuclei are left out, so a ratio of first steps' rates isn't a film's selectivity. This method's transition states missed our check against measurements: r²SCAN+rVV10 put 18 of 19, mostly of small molecules on silicon and metals, lower against the gas than experiments do, and was off by 0.38 eV on average (76% of their mean size, or 3.7 decades in a rate at 250 °C), and rev-vdW-DF2 by 0.30 eV (59%). A second check judged r²SCAN+rVV10's mean errors by pass marks that we fixed beforehand. Its measurements are mostly of small molecules, and its desorptions mostly of weakly bound ones, near 200 K. The 55 free-energy barriers to desorption from metals were 22% off, mostly too high, which passes, but is no better than guessing one value for all (rev-vdW-DF2 was 30% off, mostly too low, and misses). Without Au and Ag r²SCAN+rVV10's error is 32%, which would miss. The 31 on bare oxides and graphite were 18% off, which passes (rev-vdW-DF2 was 29% off, and misses). The 20 prefactors of desorption were 1.5 decades off, mostly too high, which only just passes, but is no better than guessing one value for all. The 16 free-energy barriers to a first reaction on metals were 26% off, mostly too low, which misses (rev-vdW-DF2 was 26% off, mostly too low, and misses). The 14 free-energy barriers to a layer's decomposition on metals were 51% off, mostly too high, which misses, and is no better than guessing one value for all (rev-vdW-DF2 was 50% off, and misses). The worst was four times too high, in a perfect layer that left its fragments no free site, and 3 more layers gave no value. The 10 chances that a precursor reacts at a collision were 4.2 decades off, too high in 8, which misses, and is no better than guessing one value for all (rev-vdW-DF2 was 4.0 decades off, too high in 8, and misses). About half of those references are our estimates from the dose that saturates a face, whereas the calculation is for its best site. The 12 chances that H₂ or CH₄ reacts at a collision with a metal were 1.6 decades off, too high in 12, which passes (rev-vdW-DF2 was 1.0 decades off, too high in 10, and passes). The 43 full layers' densities were 27% off, which misses. On metals the outcome was right for 42 of 43 molecules that react on heating, and 18 of 27 that leave whole, which misses. Another 5 of its slowest cases hadn't ended. No rate was checked for a precursor of Mo, Ru or Hf, on a native oxide, or for any precursor on a layer. The SiO₂ slab isn't in its lowest form. The values here count from the slab as it was prepared, unless they say otherwise.", "definitions": "Energies are electronic ones, in eV, with no zero-point term. A binding energy, a top and a reaction energy count from the surface and the molecule apart, and are negative where they lie lower. A reaction's top is its highest saddle, or what stands in for one, and its products may lie higher still. Its barrier is that top above the whole molecule's bound state, as it's given. No barrier was searched between that state and the gas or a path's start, so the desorption barrier is taken as the binding's size. A reaction's values are those of the site where its path was followed, and its product may lie lower at another. A table of the fastest reaction's rates takes each method's own fastest at each temperature. But on a layer each reaction's way in from the gas was followed too, and gives the top where it's the harder step. A layer's loss counts from the intact layer, with any co-reactant apart. It's that of one of the better-held molecules, so a weaker one may go sooner, and the last ones later. A method that has no value for it is given r²SCAN+rVV10's in the fates. Those and the uptakes are a freshly dosed layer's, before any co-reactant. A star marks what is bound to the surface, and ·H a molecule or ligand that has taken up a hydrogen.", "rates": {"about": "Rates are by transition-state theory, from each named method's energies on r²SCAN+rVV10's structures, with a value for each temperature. The spread is the range of the methods' logarithms. rev-vdW-DF2 and optB88-vdW are close kin, so their agreement shows little. Gases are ideal, with their translation, rigid rotation, symmetry number and spin. Calculated vibrations are r²SCAN+rVV10's harmonic ones, of the whole molecule and of the surface's light atoms that it engages. A small imaginary one counts as real, and any under 50 cm⁻¹ is raised to that. Vibrations from the clean face are r²SCAN+rVV10's harmonic ones for the same sort of state without the inhibitor, so they leave out any entropy that crowding takes. Estimated vibrations come from a rule of ours, which turns a gas's rigid motions into soft vibrations and is fitted to calculated ones, so their prefactors are only typical ones. On 919 calculated states, most of them outside that fit, it misses the free energy's thermal part by 12% on average (about 13-fold in a rate at 280 °C), and by far more with bulky ligands, so it's shifted to match a like calculated state where there is one. Every site is taken to cover 0.2 nm², to match the calculated one, to ignore its neighbours and to trap each molecule that strikes it while it's empty. Desorption follows from that by detailed balance. “At once” marks a constant over kT/h, about 10¹³ s⁻¹, where this theory fails and no spread is given. A reaction's rate is how fast an unreacted site is converted for good, if that were its only reaction. A product can fall back until its by-product leaves, or until a further step uses it up, which is assumed to take a second. Only the time that a site spends unreacted is counted, so a rate can exceed that step's. A layer's group that leaves as a molecule counts as lost only once it's in the gas. An H atom that splits off an arriving molecule on a metal is assumed not to return. The rate includes the wait for a molecule, so it can't exceed the collisions, and methods that all reach that limit may still differ on the barrier. Tunnelling, other conformers and a weakly bound molecule's free gliding are left out, so the spread isn't the whole error. These are single steps on an ideal face, and not rates of growth.", "celsius": [250, 400, 550], "pressures_Pa": {"precursor": 10, "inhibitor": 100, "co-reactant": 100}}, "surfaces": {"Pt(111)": {"is": "bare Pt(111)", "work_function_eV": {"r²SCAN+rVV10": 5.82}}, "SiO₂": {"is": "amorphous SiO₂ with 4.1 OH per nm²", "note": "This is one patch of 1.5 nm² of one glass, whose sites differ from each other and from other patches'. It has strained small rings, and hollows about 5 Å deep.", "slab's_band_edges_from_the_vacuum_eV": {"r²SCAN+rVV10": {"highest_filled": -8.15, "lowest_empty": -1.93}, "HSE06-D3(BJ)": {"highest_filled": -9.09, "lowest_empty": -1.75}}}}, "precursor_on_the_clean_surfaces": {"Pt(111)": {"cell": "1.07 nm², 64 atoms before the gas, 3×3 k-points and 570 eV", "doubts": ["Some of these results are doubtful; see the notes after them."], "whole_molecule": {"held_by": "2 bonds between its Mo and the face's Pt and 4 bonds between its Cl and the face's Pt", "shortest_distances_Å": {"its Mo to the face's Pt": 2.5, "its Cl to the face's Pt": 2.38}, "its_most_stretched_bond": "Mo–Cl, by 17%", "bader_charge_of_the_bound_molecule_e": -0.37, "binding_energy_eV": {"r²SCAN+rVV10": -3.28, "rev-vdW-DF2": -2.52, "optB88-vdW": -2.5, "spread": "0.78 eV (24%)"}, "vibrations": "calculated", "desorption": {"log10_prefactor_per_second_at_400_C": 17.8, "log10_rate_constant_per_second": {"r²SCAN+rVV10": [-12.5, -5.7, -1.4], "rev-vdW-DF2": [-5.1, 0.0, 3.2], "optB88-vdW": [-4.9, 0.2, 3.4], "spread": [7.6, 5.9, 4.8]}}}, "fastest_reaction_by_r²SCAN+rVV10_at_400_C": {"equation": "MoCl₅ → MoCl₄* + Cl*", "doubts": ["Some of these results are doubtful; see the notes after them."], "sort": "scission of its Mo–Cl bond", "lengths_at_its_top_Å": {"Mo–Cl, parting": 3.59}, "bader_charge_of_the_gas's_atoms_at_its_end_e": -0.41, "barrier_eV": {"r²SCAN+rVV10": 0.18, "rev-vdW-DF2": 0.16, "optB88-vdW": 0.15, "spread": "0.03 eV (17%)"}, "top_eV": {"r²SCAN+rVV10": -3.11, "rev-vdW-DF2": -2.36, "optB88-vdW": -2.35, "spread": "0.76 eV (24%)"}, "reaction_energy_eV": {"r²SCAN+rVV10": -3.42, "rev-vdW-DF2": -2.58, "optB88-vdW": -2.5, "spread": "0.92 eV (27%)"}, "vibrations": "calculated", "log10_prefactor_per_second_at_400_C": 12.9, "notes_on_the_results": {"doubts": ["By r²SCAN+rVV10 at 400 °C its product mostly falls back, so its rate rests on the assumed further step, and would be higher if that is quicker, as when its parts move apart on the metal or one of them desorbs."]}}, "log10_rate_of_the_fastest_reaction_per_site_per_second": {"r²SCAN+rVV10": [1.7, 1.4, 1.2], "rev-vdW-DF2": [0.9, 0.8, 0.6], "optB88-vdW": [0.4, 0.4, 0.3], "spread": [1.3, 1.0, 0.9]}, "notes_on_the_results": {"doubts": ["In r²SCAN+rVV10 the sizes of the face's moments grow by 4 μB in all under the bound molecule, and the binding includes that change.", "The program warned of the electronic state or energy of the bound molecule (unconfirmed state)."]}}, "SiO₂": {"cell": "1.45 nm², 101 atoms before the gas, 1×1 k-points and 540 eV", "whole_molecule": {"held_by": "1 bond between its Mo and the face's O and 1 hydrogen bond between its Cl and the face's H", "shortest_distances_Å": {"its Mo to the face's O": 2.28, "its Cl to the face's H": 2.11}, "bader_charge_of_the_bound_molecule_e": -0.04, "binding_energy_eV": {"r²SCAN+rVV10": -1.08, "rev-vdW-DF2": -0.9, "optB88-vdW": -1.18, "HSE06-D3(BJ)": -1.15, "spread": "0.28 eV (26%)"}, "vibrations": "calculated", "desorption": {"log10_prefactor_per_second_at_400_C": 17.6, "log10_rate_constant_per_second": {"r²SCAN+rVV10": [8.3, 10.4, 11.7], "rev-vdW-DF2": [10.0, 11.7, 12.8], "optB88-vdW": [7.4, 9.7, 11.1], "HSE06-D3(BJ)": [7.6, 9.9, 11.3], "spread": [2.6, 2.0, 1.7]}}}, "fastest_reaction_by_r²SCAN+rVV10_at_400_C": {"equation": "O–H* + MoCl₅ → O–MoCl₄* + HCl", "doubts": ["Some of these results are doubtful; see the notes after them."], "sort": "exchange of its Cl with the face's O–H", "lengths_at_its_top_Å": {"O–H, parting": 1.83, "H–Cl, forming": 1.31, "Mo–O, forming": 1.96}, "barrier_eV": {"r²SCAN+rVV10": 0.66, "rev-vdW-DF2": 0.6, "optB88-vdW": 0.56, "HSE06-D3(BJ)": 0.64, "spread": "0.10 eV (15%)"}, "top_eV": {"r²SCAN+rVV10": -0.41, "rev-vdW-DF2": -0.31, "optB88-vdW": -0.62, "HSE06-D3(BJ)": -0.51, "spread": "0.31 eV (76%)"}, "reaction_energy_with_the_by_product_in_the_gas_eV": {"r²SCAN+rVV10": -0.2, "rev-vdW-DF2": -0.15, "optB88-vdW": -0.4, "HSE06-D3(BJ)": -0.35, "spread": "0.25 eV (125%)"}, "the_same_with_the_product_settled_to_a_lower_form_which_the_rates_do_not_use_eV": {"r²SCAN+rVV10": -0.67, "rev-vdW-DF2": -0.5, "optB88-vdW": -0.65, "HSE06-D3(BJ)": -0.72, "spread": "0.22 eV (33%)"}, "desorption_barrier_of_the_by_product_eV": {"r²SCAN+rVV10": 0.34, "rev-vdW-DF2": 0.31, "optB88-vdW": 0.4, "HSE06-D3(BJ)": 0.37, "spread": "0.09 eV (26%)"}, "vibrations": "calculated", "log10_prefactor_per_second_at_400_C": 13.3, "notes_on_the_results": {"doubts": ["Another proposed path, which might be lower, came to nothing in DFT."]}}, "log10_rate_of_the_fastest_reaction_per_site_per_second": {"r²SCAN+rVV10": [3.1, 2.3, 1.8], "rev-vdW-DF2": [2.2, 1.6, 1.2], "optB88-vdW": [4.1, 3.7, 3.1], "HSE06-D3(BJ)": [3.8, 3.0, 2.4], "spread": [1.9, 2.1, 1.9]}, "other_reactions": [{"equation": "MoCl₅ → MoCl₄* + Cl*", "no_result": "DFT followed it, but its top, its product or its rate was unsound, so its values are left out. As calculated it wasn't clearly faster than those that are given, though it might be."}]}}, "inhibitor_on_the_clean_surfaces": {"Pt(111)": {"cell": "1.07 nm², 64 atoms before the gas, 3×3 k-points and 570 eV", "doubts": ["Some of these results are doubtful; see the notes after them."], "whole_molecule": {"held_by": "2 bonds between its N and the face's Pt", "shortest_distances_Å": {"its N to the face's Pt": 2.23}, "its_most_stretched_bond": "Si–N, by 5%", "bader_charge_of_the_bound_molecule_e": 0.39, "binding_energy_eV": {"r²SCAN+rVV10": -2.08, "rev-vdW-DF2": -1.58, "optB88-vdW": -1.67, "spread": "0.50 eV (24%)"}, "vibrations": "calculated", "desorption": {"log10_prefactor_per_second_at_400_C": 20.5, "log10_rate_constant_per_second": {"r²SCAN+rVV10": [1.6, 5.9, 8.5], "rev-vdW-DF2": [6.4, 9.6, 11.5], "optB88-vdW": [5.6, 8.9, 11.0], "spread": [4.8, 3.7, 3.0]}}}, "fastest_reaction_by_r²SCAN+rVV10_at_400_C": {"equation": "SiMe₂(NMe₂)₂ → C₆H₁₇N₂Si* + H*, by C–H scission", "doubts": ["Some of these results are doubtful; see the notes after them."], "sort": "scission of one of its C–H bonds", "lengths_at_its_top_Å": {"C–H, parting": 1.38}, "bader_charge_of_the_gas's_atoms_at_its_end_e": 0.22, "barrier_eV": {"r²SCAN+rVV10": 0.6, "rev-vdW-DF2": 0.65, "optB88-vdW": 0.77, "spread": "0.17 eV (28%)"}, "top_eV": {"r²SCAN+rVV10": -1.48, "rev-vdW-DF2": -0.93, "optB88-vdW": -0.9, "spread": "0.58 eV (39%)"}, "reaction_energy_eV": {"r²SCAN+rVV10": -2.44, "rev-vdW-DF2": -1.84, "optB88-vdW": -1.82, "spread": "0.62 eV (25%)"}, "vibrations": "calculated", "log10_prefactor_per_second_at_400_C": 12.5, "notes_on_the_results": {"doubts": ["By r²SCAN+rVV10 at 400 °C its H could return within a second, so its rate holds only if that H is carried off."]}}, "log10_rate_of_the_fastest_reaction_per_site_per_second": {"r²SCAN+rVV10": [5.3, 5.2, 5.1], "rev-vdW-DF2": [5.2, 4.0, 2.7], "optB88-vdW": [5.1, 3.7, 2.5], "spread": [0.2, 1.5, 2.6]}, "other_reactions": [{"equation": "SiMe₂(NMe₂)₂ → SiMe₂(NMe₂)* + NMe₂*", "doubts": ["Some of these results are doubtful; see the notes after them."], "r²SCAN+rVV10": {"top_eV": -1.06, "reaction_energy_eV": -2.64}, "notes_on_the_results": {"doubts": ["At 400 °C its product mostly falls back.", "Its reaction energy is that of a lower form of the product, to which no way was calculated."]}}], "notes_on_the_results": {"doubts": ["The program warned of the electronic state or energy of the bound molecule (unconfirmed nonmagnetic state)."]}}, "SiO₂": {"cell": "1.45 nm², 101 atoms before the gas, 1×1 k-points and 540 eV", "whole_molecule": {"held_by": "2 hydrogen bonds between its N and the face's H", "shortest_distances_Å": {"its N to the face's H": 1.6}, "bader_charge_of_the_bound_molecule_e": 0.17, "binding_energy_eV": {"r²SCAN+rVV10": -1.3, "rev-vdW-DF2": -1.23, "optB88-vdW": -1.45, "HSE06-D3(BJ)": -1.28, "ωB97M-V": -1.21, "spread": "0.24 eV (18%)"}, "vibrations": "calculated", "desorption": {"log10_prefactor_per_second_at_400_C": 20.0, "log10_rate_constant_per_second": {"r²SCAN+rVV10": [8.5, 11.1, 12.7], "rev-vdW-DF2": [9.1, 11.5, 13.1], "optB88-vdW": [7.0, 9.9, 11.8], "HSE06-D3(BJ)": [8.6, 11.2, 12.8], "ωB97M-V": [9.3, 11.7, 13.2], "spread": [2.3, 1.8, 1.4]}}}, "fastest_reaction_by_r²SCAN+rVV10_at_400_C": {"equation": "O–H* + SiMe₂(NMe₂)₂ → O–SiMe₂(NMe₂)* + HNMe₂", "sort": "exchange of its NMe₂ with the face's O–H", "lengths_at_its_top_Å": {"O–H, parting": 1.95, "H–N, forming": 1.02, "Si–O, forming": 2.2}, "barrier_eV": {"r²SCAN+rVV10": 0.5, "rev-vdW-DF2": 0.55, "optB88-vdW": 0.45, "HSE06-D3(BJ)": 0.6, "ωB97M-V": 0.35, "spread": "0.25 eV (50%)"}, "top_eV": {"r²SCAN+rVV10": -0.8, "rev-vdW-DF2": -0.68, "optB88-vdW": -0.99, "HSE06-D3(BJ)": -0.69, "ωB97M-V": -0.86, "spread": "0.31 eV (39%)"}, "desorption_barrier_of_the_by_product_eV": {"r²SCAN+rVV10": 0.41, "rev-vdW-DF2": 0.37, "optB88-vdW": 0.54, "HSE06-D3(BJ)": 0.41, "ωB97M-V": 0.45, "spread": "0.17 eV (41%)"}, "vibrations": "calculated", "log10_prefactor_per_second_at_400_C": 11.3}, "log10_rate_of_the_fastest_reaction_per_site_per_second": {"r²SCAN+rVV10": [2.3, 1.0, 0.1], "rev-vdW-DF2": [1.2, 0.1, -0.6], "optB88-vdW": [4.1, 2.4, 1.3], "HSE06-D3(BJ)": [1.2, 0.1, -0.6], "ωB97M-V": [2.9, 1.4, 0.5], "spread": [2.9, 2.3, 1.9]}}}, "inhibitor_layers": {"Pt(111)": {"form": "a layer of SiC₆H₁₇N₂ from SiMe₂(NMe₂)₂, held by C–Pt and N–Pt bonds (SiMe₂(NMe₂)₂ → SiC₆H₁₇N₂* + ½ H₂)", "doubts": ["Some of these results are doubtful; see the notes after them."], "molecules_in_the_cell": 2, "molecules_per_nm2": 1.2, "height_Å": 5.2, "bonds_to_the_face": {"C–Pt": {"for_each_molecule": 1.0, "mean_Å": 2.06}, "N–Pt": {"for_each_molecule": 2.0, "mean_Å": 2.22}}, "share_of_the_face_hidden_from_above": 0.64, "widest_opening_from_above_Å": 6.0, "widest_opening_with_one_missing_Å": 7.9, "energy_of_adding_the_first_eV": {"r²SCAN+rVV10": -2.24, "rev-vdW-DF2": -1.73, "optB88-vdW": -1.76, "spread": "0.51 eV (23%)"}, "loss_by_heat": {"equation": "C₆H₁₇N₂Si* → CH₂* + C₅H₁₅N₂Si*", "doubts": ["Only the scission of one of each molecule's Si–C bonds was searched. Its other bonds may part far sooner.", "Some of these results are doubtful; see the notes after them."], "top_eV": {"r²SCAN+rVV10": 1.24, "rev-vdW-DF2": 1.19, "optB88-vdW": 1.29, "spread": "0.10 eV (8%)"}, "reaction_energy_eV": {"r²SCAN+rVV10": -0.03, "rev-vdW-DF2": 0.03, "optB88-vdW": 0.12, "spread": "0.15 eV"}, "vibrations": "calculated and estimated", "log10_rate_of_crossing_its_top_per_molecule_per_second": {"r²SCAN+rVV10": [1.8, 4.4, 6.1], "rev-vdW-DF2": [2.3, 4.8, 6.4], "optB88-vdW": [1.3, 4.1, 5.8], "spread": [1.0, 0.7, 0.6]}, "notes_on_the_results": {"doubts": ["By r²SCAN+rVV10 at 400 °C its product mostly falls back, so its rate of crossing is an upper limit on its decomposing by this path.", "In C₆H₁₇N₂Si* → CH₂* + C₅H₁₅N₂Si* nothing was followed to the gas. Its products lie where the path ended, which may be far above their lowest places. So the molecule may decompose nearly as fast as it crosses that top."]}}, "loss_by_H₂": {"equation": "C₆H₁₇N₂Si* + H₂ → SiMe₂(NMe₂)₂ + H*", "doubts": ["Some of these results are doubtful; see the notes after them."], "top_eV": {"r²SCAN+rVV10": 0.08, "rev-vdW-DF2": 0.26, "optB88-vdW": 0.37, "spread": "0.29 eV"}, "reaction_energy_with_the_by_product_in_the_gas_eV": {"r²SCAN+rVV10": 0.92, "rev-vdW-DF2": 0.58, "optB88-vdW": 0.69, "spread": "0.34 eV (37%)"}, "vibrations": "calculated", "log10_rate_per_molecule_per_second": {"r²SCAN+rVV10": [3.0, 3.4, 3.5], "rev-vdW-DF2": [1.5, 2.1, 2.5], "optB88-vdW": [0.4, 1.2, 1.8], "spread": [2.6, 2.2, 1.7]}, "notes_on_the_results": {"doubts": ["The layer is crowded, in that its weakest molecule gains 0.8 eV less than a lone one in r²SCAN+rVV10. Any one molecule's loss can relieve that, so a fast loss may only thin the layer."]}}, "notes_on_the_results": {"doubts": ["The layer that we call full hides 64% of the face, not counting the face's own groups, and has an opening 6.0 Å wide. Molecules in another form might fill that."]}}, "SiO₂": {"form": "a layer of SiC₄H₁₂N from SiMe₂(NMe₂)₂, held by Si–O bonds, in place of some of the face's H (SiMe₂(NMe₂)₂ + H* → SiC₄H₁₂N* + C₂H₇N)", "molecules_in_the_cell": 3, "molecules_per_nm2": 2.1, "height_Å": 3.8, "bonds_to_the_face": {"Si–O": {"for_each_molecule": 1.0, "mean_Å": 1.68}}, "share_of_the_face_hidden_from_above": 0.74, "widest_opening_from_above_Å": 4.0, "widest_opening_with_one_missing_Å": 6.1, "face's_protons_left_in_the_cell": {"O–H": 3}, "energy_of_adding_the_first_eV": {"r²SCAN+rVV10": -1.47, "rev-vdW-DF2": -1.4, "optB88-vdW": -1.56, "HSE06-D3(BJ)": -1.49, "ωB97M-V": -1.41, "spread": "0.16 eV (11%)"}, "loss_by_heat": {"equation": "C₄H₁₂NOSi* + H* → C₄H₁₃NOSi", "doubts": ["Some of these results are doubtful; see the notes after them."], "top_eV": {"r²SCAN+rVV10": 2.06, "rev-vdW-DF2": 1.89, "optB88-vdW": 1.96, "HSE06-D3(BJ)": 2.03, "ωB97M-V": 2.03, "spread": "0.17 eV (8%)"}, "reaction_energy_with_the_by_product_in_the_gas_eV": {"r²SCAN+rVV10": 2.52, "rev-vdW-DF2": 2.26, "optB88-vdW": 2.59, "HSE06-D3(BJ)": 2.54, "ωB97M-V": 2.56, "spread": "0.33 eV (13%)"}, "vibrations": "calculated", "log10_rate_per_molecule_per_second": {"r²SCAN+rVV10": [-6.6, -2.2, 0.6], "rev-vdW-DF2": [-4.9, -0.9, 1.7], "optB88-vdW": [-5.7, -1.5, 1.2], "HSE06-D3(BJ)": [-6.3, -2.0, 0.8], "ωB97M-V": [-6.3, -1.9, 0.8], "spread": [1.7, 1.3, 1.1]}, "notes_on_the_results": {"doubts": ["Another proposed path, which might be lower, came to nothing in DFT.", "A path with a saddle 0.22 eV lower was passed over, for its poorer product or its other stages.", "The layer is crowded, in that its weakest molecule gains 0.5 eV less than a lone one in r²SCAN+rVV10. Any one molecule's loss can relieve that, so a fast loss may only thin the layer."]}}, "loss_by_H₂": {"equation": "C₄H₁₂NSi* + H₂ → C₄H₁₃NSi + H*", "doubts": ["Some of these results are doubtful; see the notes after them."], "top_eV": {"r²SCAN+rVV10": 2.58, "rev-vdW-DF2": 2.46, "optB88-vdW": 2.59, "HSE06-D3(BJ)": 2.54, "ωB97M-V": 2.76, "spread": "0.30 eV (12%)"}, "reaction_energy_with_the_by_product_in_the_gas_eV": {"r²SCAN+rVV10": 1.38, "rev-vdW-DF2": 1.21, "optB88-vdW": 1.52, "HSE06-D3(BJ)": 1.34, "ωB97M-V": 1.49, "spread": "0.31 eV (22%)"}, "vibrations": "calculated", "log10_rate_per_molecule_per_second": {"r²SCAN+rVV10": [-21.8, -16.1, -12.6], "rev-vdW-DF2": [-20.7, -15.3, -11.9], "optB88-vdW": [-21.9, -16.3, -12.7], "HSE06-D3(BJ)": [-21.4, -15.9, -12.3], "ωB97M-V": [-23.6, -17.5, -13.7], "spread": [2.9, 2.2, 1.8]}, "notes_on_the_results": {"doubts": ["The layer is crowded, in that its weakest molecule gains 0.5 eV less than a lone one in r²SCAN+rVV10. Any one molecule's loss can relieve that, so a fast loss may only thin the layer."]}}}}, "precursor_on_a_full_layer": {"Pt(111)": {"note": "These take the layer as given, though r²SCAN+rVV10 doesn't show it to stay at 250 or 400 or 550 °C.", "cell": "1.67 nm², with 152 atoms in the slab and its layer, 2×2 k-points and a cutoff of 570 eV", "not_searched": ["No further reaction was searched, since in the learned potential the precursor reacts freely with the face itself."], "whole_molecule": {"held_by": "bonding of its Mo to the face's Pt and bonding of its Cl to the face's Pt", "shortest_distances_Å": {"its Cl to the face's Pt": 2.41, "its Mo to the face's Pt": 2.53}, "height_of_its_Mo_above_the_undisturbed_layer's_highest_heavy_atom_Å": -2.6, "bader_charge_of_the_bound_molecule_e": -0.76, "binding_energy_eV": {"r²SCAN+rVV10": -3.72, "rev-vdW-DF2": -3.04, "optB88-vdW": -3.07, "spread": "0.68 eV (18%)"}, "vibrations": "estimated", "desorption": {"log10_prefactor_per_second_at_400_C": 18.2, "log10_rate_constant_per_second": {"r²SCAN+rVV10": [-16.9, -9.1, -4.1], "rev-vdW-DF2": [-10.3, -4.0, 0.1], "optB88-vdW": [-10.6, -4.2, -0.1], "spread": [6.6, 5.1, 4.2]}}}, "fastest_reaction_by_r²SCAN+rVV10_at_400_C": {"equation": "MoCl₅ → MoCl₄* + Cl*", "doubts": ["Some of these results are doubtful; see the notes after them."], "sort": "scission of its Mo–Cl bond", "lengths_at_its_top_Å": {"Mo–Cl, parting": 3.31}, "barrier_eV": {"r²SCAN+rVV10": 0.18, "rev-vdW-DF2": 0.16, "optB88-vdW": 0.11, "spread": "0.07 eV (39%)"}, "top_eV": {"r²SCAN+rVV10": -3.54, "rev-vdW-DF2": -2.87, "optB88-vdW": -2.96, "spread": "0.67 eV (19%)"}, "reaction_energy_eV": {"r²SCAN+rVV10": -3.66, "rev-vdW-DF2": -3.0, "optB88-vdW": -3.1, "spread": "0.66 eV (18%)"}, "vibrations": "from the clean face and estimated", "log10_prefactor_per_second_at_400_C": 13.2, "notes_on_the_results": {"doubts": ["By r²SCAN+rVV10 at 400 °C its product mostly falls back, so its rate rests on the assumed further step, and would be higher if that is quicker."]}}, "log10_rate_of_the_fastest_reaction_per_site_per_second": {"r²SCAN+rVV10": [-0.5, -0.2, 0.0], "rev-vdW-DF2": [-0.2, 0.0, 0.1], "optB88-vdW": [0.5, 0.5, 0.6], "spread": [1.0, 0.7, 0.6]}}, "SiO₂": {"note": "These take the layer as given, though r²SCAN+rVV10 doesn't show it to stay at 550 °C.", "cell": "1.45 nm², with 152 atoms in the slab and its layer, 1×1 k-points and a cutoff of 540 eV", "not_searched": ["The clean face's reaction MoCl₅ → MoCl₄* + Cl* wasn't searched here."], "whole_molecule": {"held_by": "bonding of its Mo to an inhibitor's N", "shortest_distances_Å": {"its Mo to an inhibitor's N": 2.49}, "height_of_its_Mo_above_the_undisturbed_layer's_highest_heavy_atom_Å": 2.3, "bader_charge_of_the_bound_molecule_e": -0.22, "binding_energy_eV": {"r²SCAN+rVV10": -0.99, "rev-vdW-DF2": -0.85, "optB88-vdW": -1.03, "HSE06-D3(BJ)": -0.94, "spread": "0.18 eV (18%)"}, "vibrations": "estimated", "desorption": {"log10_prefactor_per_second_at_400_C": 18.2, "log10_rate_constant_per_second": {"r²SCAN+rVV10": [8.9, 11.0, 12.3], "rev-vdW-DF2": [10.3, 12.1, 13.2], "optB88-vdW": [8.5, 10.7, 12.1], "HSE06-D3(BJ)": [9.5, 11.5, 12.7], "spread": [1.8, 1.4, 1.1]}}}, "fastest_reaction_by_r²SCAN+rVV10_at_400_C": {"equation": "O–H* + MoCl₅ → O–MoCl₄* + HCl", "sort": "exchange of its Cl with the face's O–H", "lengths_at_its_top_Å": {"O–H, parting": 1.29, "H–Cl, forming": 1.5, "Mo–O, forming": 1.99}, "barrier_eV": {"r²SCAN+rVV10": 1.15, "rev-vdW-DF2": 1.25, "optB88-vdW": 1.16, "HSE06-D3(BJ)": 1.3, "spread": "0.15 eV (13%)"}, "top_eV": {"r²SCAN+rVV10": 0.15, "rev-vdW-DF2": 0.4, "optB88-vdW": 0.13, "HSE06-D3(BJ)": 0.37, "spread": "0.27 eV (180%)"}, "desorption_barrier_of_the_by_product_eV": "The products lie under 0.1 eV higher apart than where the path ended, which may be a strained state.", "vibrations": "calculated and from the clean face and estimated", "log10_prefactor_per_second_at_400_C": 13.2}, "log10_rate_of_the_fastest_reaction_per_site_per_second": {"r²SCAN+rVV10": [-2.7, -2.4, -2.1], "rev-vdW-DF2": [-5.0, -4.2, -3.6], "optB88-vdW": [-2.4, -2.2, -2.0], "HSE06-D3(BJ)": [-4.7, -3.9, -3.4], "spread": [2.6, 2.0, 1.6]}, "other_reactions": [{"equation": "O–[C₄H₁₂NSi]* + MoCl₅ → O–MoCl₄* + [C₄H₁₂NSi]Cl, where the inhibitor's group is in square brackets", "r²SCAN+rVV10": {"top_eV": 1.5}}]}}, "precursor_on_a_layer_with_one_molecule_missing": {"Pt(111)": {"note": "These take the layer as given, though r²SCAN+rVV10 doesn't show it to stay at 250 or 400 or 550 °C.", "cell": "1.67 nm², with 126 atoms in the slab and its layer, 2×2 k-points and a cutoff of 570 eV", "not_searched": ["No further reaction was searched, since in the learned potential the precursor reacts freely with the face itself."], "whole_molecule": {"held_by": "bonding of its Mo to the face's Pt and bonding of its Cl to the face's Pt", "shortest_distances_Å": {"its Cl to the face's Pt": 2.39, "its Mo to the face's Pt": 2.52}, "height_of_its_Mo_above_the_undisturbed_layer's_highest_heavy_atom_Å": -2.6, "bader_charge_of_the_bound_molecule_e": -0.56, "binding_energy_eV": {"r²SCAN+rVV10": -3.62, "rev-vdW-DF2": -2.94, "optB88-vdW": -2.91, "spread": "0.71 eV (20%)"}, "vibrations": "estimated", "desorption": {"log10_prefactor_per_second_at_400_C": 18.2, "log10_rate_constant_per_second": {"r²SCAN+rVV10": [-16.0, -8.3, -3.5], "rev-vdW-DF2": [-9.3, -3.2, 0.7], "optB88-vdW": [-9.1, -3.0, 0.8], "spread": [6.9, 5.3, 4.3]}}}, "fastest_reaction_by_r²SCAN+rVV10_at_400_C": {"equation": "MoCl₅ → MoCl₄* + Cl*", "doubts": ["Some of these results are doubtful; see the notes after them."], "sort": "scission of its Mo–Cl bond", "lengths_at_its_top_Å": {"Mo–Cl, parting": 3.48}, "barrier_eV": {"r²SCAN+rVV10": 0.12, "rev-vdW-DF2": 0.25, "optB88-vdW": 0.19, "spread": "0.13 eV (108%)"}, "top_eV": {"r²SCAN+rVV10": -3.5, "rev-vdW-DF2": -2.68, "optB88-vdW": -2.72, "spread": "0.82 eV (23%)"}, "reaction_energy_eV": {"r²SCAN+rVV10": -3.66, "rev-vdW-DF2": -2.83, "optB88-vdW": -2.87, "spread": "0.83 eV (23%)"}, "vibrations": "from the clean face and estimated", "log10_prefactor_per_second_at_400_C": 13.2, "notes_on_the_results": {"doubts": ["By r²SCAN+rVV10 at 400 °C its product mostly falls back, so its rate rests on the assumed further step, and would be higher if that is quicker, as when its parts move apart on the metal or one of them desorbs."]}}, "log10_rate_of_the_fastest_reaction_per_site_per_second": {"r²SCAN+rVV10": [0.5, 0.6, 0.6], "rev-vdW-DF2": [-0.9, -0.5, -0.3], "optB88-vdW": [-0.2, 0.0, 0.1], "spread": [1.4, 1.1, 0.9]}}, "SiO₂": {"note": "These take the layer as given, though r²SCAN+rVV10 doesn't show it to stay at 550 °C.", "cell": "1.45 nm², with 135 atoms in the slab and its layer, 1×1 k-points and a cutoff of 540 eV", "not_searched": ["The clean face's reaction MoCl₅ → MoCl₄* + Cl* wasn't searched here."], "whole_molecule": {"held_by": "bonding of its Mo to an inhibitor's N", "shortest_distances_Å": {"its Mo to an inhibitor's N": 2.46}, "height_of_its_Mo_above_the_undisturbed_layer's_highest_heavy_atom_Å": 1.6, "bader_charge_of_the_bound_molecule_e": -0.17, "binding_energy_eV": {"r²SCAN+rVV10": -0.81, "rev-vdW-DF2": -0.68, "optB88-vdW": -0.85, "HSE06-D3(BJ)": -0.83, "spread": "0.17 eV (21%)"}, "vibrations": "estimated", "desorption": {"log10_prefactor_per_second_at_400_C": 17.6, "log10_rate_constant_per_second": {"r²SCAN+rVV10": [10.1, 11.8, 12.8], "rev-vdW-DF2": [11.3, 12.8, "at once"], "optB88-vdW": [9.7, 11.5, 12.6], "HSE06-D3(BJ)": [9.9, 11.7, 12.7], "spread": [1.6, 1.3, null]}}}, "fastest_reaction_by_r²SCAN+rVV10_at_400_C": {"equation": "O–H* + MoCl₅ → O–MoCl₄* + HCl", "sort": "exchange of its Cl with the face's O–H", "lengths_at_its_top_Å": {"O–H, parting": 1.42, "H–Cl, forming": 1.41, "Mo–O, forming": 2.04}, "barrier_eV": {"r²SCAN+rVV10": 0.82, "rev-vdW-DF2": 0.91, "optB88-vdW": 0.79, "HSE06-D3(BJ)": 0.88, "spread": "0.12 eV (15%)"}, "top_eV": {"r²SCAN+rVV10": 0.01, "rev-vdW-DF2": 0.23, "optB88-vdW": -0.06, "HSE06-D3(BJ)": 0.06, "spread": "0.29 eV"}, "reaction_energy_with_the_by_product_in_the_gas_eV": {"r²SCAN+rVV10": -0.09, "rev-vdW-DF2": 0.03, "optB88-vdW": -0.21, "HSE06-D3(BJ)": -0.17, "spread": "0.24 eV"}, "desorption_barrier_of_the_by_product_eV": {"r²SCAN+rVV10": 0.32, "rev-vdW-DF2": 0.3, "optB88-vdW": 0.38, "HSE06-D3(BJ)": 0.34, "spread": "0.08 eV (25%)"}, "vibrations": "calculated and from the clean face and estimated", "log10_prefactor_per_second_at_400_C": 13.2, "notes_on_the_results": {"doubts": ["The search met a form of the layer that lies 0.30 eV below the one that it was given, and its energies count from that."]}}, "log10_rate_of_the_fastest_reaction_per_site_per_second": {"r²SCAN+rVV10": [-0.7, -0.7, -0.6], "rev-vdW-DF2": [-2.8, -2.3, -2.0], "optB88-vdW": [0.1, -0.1, -0.2], "HSE06-D3(BJ)": [-1.1, -1.0, -0.9], "spread": [2.9, 2.2, 1.8]}, "other_reactions": [{"equation": "O–[C₄H₁₂NSi]* + MoCl₅ → O–MoCl₄* + [C₄H₁₂NSi]Cl, where the inhibitor's group is in square brackets", "r²SCAN+rVV10": {"top_eV": 1.42, "reaction_energy_with_the_by_product_in_the_gas_eV": 0.13}, "notes_on_the_results": {"doubts": ["The search met a form of the layer that lies 0.30 eV below the one that it was given, and its energies count from that."]}}], "notes_on_the_results": {"doubts": ["The search met a form of the layer that lies 0.30 eV below the one that it was given, and its energies count from that.", "The precursor binds less strongly here than on the full layer. That layer's pose was tried here too, less the missing molecule, and did worse than there."]}}}, "comparison": {"about": "These are calculated steps on ideal slabs, and no forecast of whether or where a film grows, even where the methods agree. A rule that we built on such steps called 22 of 50 published cases of selective deposition rightly (44%), where always saying “no selectivity” gets 25. What follows comes from the same states as the rates above. The precursor's uptake is how often an empty site gains it for at least a second. Where the bound molecule stays that long, every collision is assumed to count, less any that a calculated saddle before that state turns back. Otherwise it's the collisions times the chance of its likeliest reaction that leaves its central atom there. It has a range where a product can fall back or carry that atom off, or where the whole molecule, if it ignored its neighbours, would fill most sites but leaves within a second, as the further step that uses that state up takes a second or no time. Where r²SCAN+rVV10 has a by-product leave within that second, its calculated exit is the further step, and gives no range. By our own criterion the inhibitor stays where a lone molecule takes the layer's form within 100 s at 100 Pa, and then can't return to the gas within a second. A form that loses an H to a metal, or an acidic one to a bare metallic nitride's N or a metal's adsorbed O (whose hop to the metal is assumed), stays instead unless it's over 0.2 eV uphill in free energy, with that H adsorbed or gone as H₂ at 0.1 Pa, and always where we lack the H's energy. The layer is then taken to be complete, unless heat removes one of its molecules, or takes one over the top of a scission on a metal (other than a β hydrogen's), within a second, which may only thin it, and the precursor then has no rate. Nor has it where a form that wouldn't last crosses such a top, or loses one of two fragments other than H, sooner than it returns to the gas. Otherwise, where no form stays the surface is taken to be clean, though a few molecules may still break there, and where only another form does, whose layer wasn't calculated, the precursor has no rate. A layer is full by our own cut-off on what a further molecule gains, and a missing molecule's site is as it was before the inhibitor came. Further bonds, cross-links and reactions of a molecule's leftover ligands are left out, and only a few sorts of loss were searched. A form that has given off a by-product is assumed not to return, though on a hydroxylated oxide it might, by taking a neighbouring OH's proton.", "the_inhibitor's_fate": {"Pt(111)": {"note": "These leave out a possible way of decomposing, which wasn't searched.", "r²SCAN+rVV10": ["thins or decomposes", "thins or decomposes", "thins or decomposes"], "rev-vdW-DF2": ["thins or decomposes", "thins or decomposes", "thins or decomposes"], "optB88-vdW": ["thins or decomposes", "thins or decomposes", "thins or decomposes"]}, "SiO₂": {"r²SCAN+rVV10": ["stays", "stays", "thins or decomposes"], "rev-vdW-DF2": ["stays", "stays", "thins or decomposes"], "optB88-vdW": ["stays", "stays", "thins or decomposes"], "HSE06-D3(BJ)": ["stays", "stays", "thins or decomposes"], "ωB97M-V": ["stays", "stays", "thins or decomposes"]}}, "log10_of_the_precursor's_uptake_on_Pt(111)_over_that_on_SiO₂": {"without the inhibitor": {"r²SCAN+rVV10": [1.0, 1.8, 2.2], "rev-vdW-DF2": [2.0, 2.5, "0.3 to 2.8"], "optB88-vdW": [0.0, 0.2, "-2.0 to 1.0"], "spread": [2.0, 2.3, 4.2]}}, "at_400_C": {"the inhibitor": "By r²SCAN+rVV10, on Pt(111) the inhibitor thins or decomposes, and on SiO₂ it stays. On Pt(111) the layer's form lasts only if the H that it loses is carried off. On Pt(111) heat breaks up a better-held molecule of the layer in very roughly 10^-4 s (C₆H₁₇N₂Si* → CH₂* + C₅H₁₅N₂Si*, +0.0 eV), though its fragments may rejoin. What that leaves can differ from the calculated gap. On Pt(111) H₂ removes a better-held molecule of the layer in about 10^-3 s (C₆H₁₇N₂Si* + H₂ → SiMe₂(NMe₂)₂ + H*, +0.9 eV), which may only thin it, as it's crowded. What that leaves can differ from the calculated gap. On SiO₂ heat removes a better-held molecule of the layer in very roughly 10^2 s (C₄H₁₂NOSi* + H* → C₄H₁₃NOSi, +2.5 eV), which may only thin it, as it's crowded. What that leaves can differ from the calculated gap. On SiO₂ one more molecule would still lower the free energy, by up to 0.5 eV, so a real layer may be denser, and may block better. On SiO₂ each of its molecules keeps a reactive group on its Si, whose further reactions are left out.", "without the inhibitor": "By r²SCAN+rVV10, on Pt(111) the precursor binds by 3.3 eV and stays, and is assumed to be taken up at every collision, which is an upper limit, as any barrier on its way in is left out. On SiO₂ the precursor is taken up by reacting (O–H* + MoCl₅ → O–MoCl₄* + HCl), at about 10^2 s⁻¹. On SiO₂ that reaction may have an easier way than the one that is given, so the rate may be too low. Its calculated uptake is at least tenfold faster on Pt(111) by r²SCAN+rVV10 and rev-vdW-DF2, but within tenfold on the two by optB88-vdW. It's over 1 s⁻¹ on both by all 3 methods."}}, "run_times": {"about": "Measured hours of all the calculations that this pair draws on, most of which other records share. A card is a GPU.", "programs": ["dft", "dft", "PET-MAD-S 1.6.0", "simple-dftd3 1.7"], "r²SCAN+rVV10": {"core_hours": 2834.91}, "rev-vdW-DF2": {"core_hours": 219.48}, "optB88-vdW": {"core_hours": 239.12}, "HSE06-D3(BJ)": {"core_hours": 14.32, "card_hours": 0.23}, "ωB97M-V": {"core_hours": 26.1, "card_hours": 0.1}, "searches, and other runs": {"core_hours": 650.97, "card_hours": 0.19}}}